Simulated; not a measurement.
{"formula": "RbCd3Br7", "space_group": "C2/m", "property": "spin–orbit splittings at the band edges", "method": {"name": "r²SCAN with spin–orbit coupling", "program": "dft", "known_error": "In our tests on 11 semiconductors with no atom heavier than tellurium, r²SCAN's split-off energies were typically 5% under the measured ones (in Carrier and Wei, arXiv:cond-mat/0403409), while its gaps are usually too narrow, and its spin splittings have had only one test against measurement (Sakano et al., arXiv:1205.3005)."}, "notes": ["The bands, and so the gap, were made self-consistent with spin–orbit coupling, with no atom moved.", "The crystal has an inversion, which with time reversal keeps every level twofold, so no band's spins are split.", "Coordinates of k are in the reciprocal axes of the conventional cell.", "The remaining notes are on the crystal's structure and ground state.", "The gap of a halide in r²SCAN+rVV10 is typically 25 to 35% too narrow, by our tests."], "caution": "The crystal's structure or ground state is in some doubt; see the notes after the results.", "structure": {"cell": {"a": 9.948, "b": 9.837, "c": 6.843, "beta": 80.68}, "sites": [["Rb", "2a", 0, 0, 0], ["Cd", "2b", 0, 0.5, 0], ["Cd", "4h", 0, 0.2889, 0.5], ["Br", "2c", 0, 0, 0.5], ["Br", "4i", 0.3444, 0, 0.7035], ["Br", "8j", 0.1535, 0.2988, 0.7841]], "relaxed_in": "r²SCAN+rVV10", "starting_structure": "a calculated one from the Alexandria database"}, "values": {"r²SCAN_gap_without_the_coupling_eV": 2.52, "r²SCAN_gap_with_the_coupling_eV": 2.49, "valence_top_at": "near k = (0.17, 0, −0.15)", "conduction_bottom_at": "Γ", "valence_spin_splitting_meV": 0, "valence_spin_splitting_coefficient_α_eV_Å": 0, "conduction_spin_splitting_meV": 0, "conduction_spin_splitting_coefficient_α_eV_Å": 0}, "ground_state": {"method": "r²SCAN+rVV10", "program": "dft", "energy_above_hull_meV_per_atom": 69, "magnetic_order": "none"}, "notes_on_the_results": {"notes": ["Without the coupling, neither edge is a threefold level that lies clear of the other bands, so no split-off energy is given.", "The remaining notes are on the crystal's structure and ground state.", "The crystal's strongest bonds, judged by their lengths, formed layers before its relaxation, and now form a three-dimensional network."]}, "run_times": {"this_property": ["r²SCAN single point, 2 runs (11 atoms): 10 s (30 k-points) and 18 s (128 k-points) on 4 vCPUs (Intel Xeon).", "r²SCAN single point with band energies (11 atoms, 30 k-points, bands at 76 k-points): 6 s on 16 vCPUs (AMD EPYC).", "r²SCAN single point with band energies, 2 runs (11 atoms, 30 k-points): 17 s (bands at 30 k-points) and 25 s (bands at 25 k-points) on 4 vCPUs (Intel Xeon).", "r²SCAN+SOC single point with band energies (11 atoms, 30 k-points, with a search for the band edges over many further k-points): 40 s on 16 vCPUs (Intel Xeon).", "Together these used 17 vCPU-minutes."]}}